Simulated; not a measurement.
{"formula": "MnPt4CuGa2", "space_group": "P4/mmm", "property": "plasma frequency and Fermi velocity", "method": {"name": "r²SCAN", "program": "The DFT code and BoltzTraP2 26.3.1", "known_error": "In our tests on 28 metals, its plasma frequencies missed the measured ones by 13% in the median and were mostly too high, most of all in the magnets Fe and FeSn, at 1.7 and 2.6 times the measured."}, "notes": ["BoltzTraP2 interpolated the bands from 219 irreducible k-points. The sums over the Fermi surface are at 300 K, without spin–orbit coupling. The plasma frequency is Drude's, unscreened. All electrons are taken to have one mean free path λ, which isn't calculated. Correlations that make electrons heavier are left out.", "These are the figures of the magnetic order that is given, and can change much with that order.", "The remaining notes are on the crystal's structure and ground state.", "r²SCAN can give a metal moments that are too large, or that the real one lacks, and can choose the wrong order."], "structure": {"cell": {"a": 4.509, "c": 5.653}, "sites": [["Mn", "1a", 0, 0, 0], ["Pt", "4i", 0, 0.5, 0.2513], ["Cu", "1d", 0.5, 0.5, 0.5], ["Ga", "1b", 0, 0, 0.5], ["Ga", "1c", 0.5, 0.5, 0]], "relaxed_in": "r²SCAN", "starting_structure": "a calculated one from the Open Quantum Materials Database"}, "values": {"plasma_frequency_eV": 5.12, "rms_fermi_velocity_1e5_m_per_s": 6.96, "resistivity_times_mean_free_path_1e-16_ohm_m2": 13.8, "lowest_plasma_frequency_eV": 4.11, "highest_plasma_frequency_eV": 5.56, "resistivity_times_mean_free_path_along_best_axis_1e-16_ohm_m2": 12.0, "resistivity_times_mean_free_path_along_worst_axis_1e-16_ohm_m2": 19.9}, "ground_state": {"method": "r²SCAN", "program": "dft", "energy_above_hull_meV_per_atom": 53, "magnetic_order": "antiferromagnetic"}, "notes_on_the_results": {"notes": ["The plasma frequency is 5.56 eV in the ab plane and 4.11 along c, with a root mean square of 5.12. On their own k-mesh, these sums have 0.30 states per eV and atom at the Fermi level.", "The resistivity times λ is 12.0 × 10⁻¹⁶ Ω m² in the ab plane and 19.9 along c, with a harmonic mean of 13.8."]}, "run_times": {"this_property": ["r²SCAN single point with band energies, 5 runs (16 atoms, 8×8×8 k-mesh, spin-polarised): from 25 s (bands at 39 k-points) to 87 s (bands at 320 k-points) on 16 vCPUs (AMD EPYC), summing to 4.9 min.", "BoltzTraP2, band interpolation and Boltzmann transport, 3 runs (16 atoms, 12 bands): from 9 s (39 irreducible k-points) to 12 s (219 irreducible k-points) on 4 vCPUs (AMD EPYC), summing to 33 s.", "Together these used 80 vCPU-minutes."]}}